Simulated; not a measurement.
{"formula": "Eu2YbNbO6", "space_group": "P2_1/c", "property": "orbital make-up of the electronic states", "method": {"name": "r²SCAN, with Löwdin's projections of the states", "program": "our DFT code", "known_error": "In our tests on 61 crystals, our DFT code and VASP agreed within 0.05 eV on a centre and 1 point on a share nine times in ten, but another choice of orbitals often changes a share by 10 to 60% of itself, and typically moves a centre by 0.1 eV, or by 0.3 for an early metal's d and 0.7 for a metal's p."}, "notes": ["Our DFT code projects the states on free atoms' orbitals, made orthogonal by Löwdin's method, and our own script averages over energy, so counts and shares are approximate.", "A shell's centre is the mean energy of the middle 80% of its filled states, over all its element's atoms, and its marks are the means around their 10% and 90% points. Its count includes its share of the bonds, so a formally empty shell has one too.", "What a shell has below the lowest energy that is counted, as in the 2s bands of N, O and F, is left out, so its count can be short.", "Energies are from the valence-band top, and states are counted down to −12 eV. A shell may have gaps between its marks, so its centre is a mean and needn't be a level. Weight in a distant band can pull a mark far out, and the centre too.", "The shares of the highest filled and the lowest empty state are means over any states that are degenerate with them. Those within 0.3 eV can differ, since a flatter band nearby can outweigh that state.", "The rest of the states lies in shells that aren't named, such as most elements' outer s, or in no orbital, as between the atoms. Most metals' empty p shells aren't projected on, so their neighbours' counts and shares take in part of that weight.", "The d shells of Eu and Yb are wide enough to take in part of the neighbours' states, so their weight in the filled states can be too high.", "The remaining notes are on the crystal's structure and ground state.", "r²SCAN can make the volume of a compound of divalent Eu 5% too small. r²SCAN binds trivalent Yb too weakly, by about 0.6 eV for each Yb atom beyond its usual error, and divalent YbCl₂ by 0.4, in our tests against measurement. It also puts Yb's filled 4f levels too high, which narrows the gap of a compound of divalent Yb or closes it.", "r²SCAN puts europium's filled 4f states too high, so the real gap may be much wider than r²SCAN's.", "r²SCAN can choose the wrong magnetic order, or give one to a crystal that really has none."], "caution": "The crystal's structure or ground state is in some doubt; see the notes after the results.", "values": {"filled_shells": {"Eu 5d": {"electrons_per_atom": 0.9, "centre_eV": -5.23, "lower_mark_eV": -6.7, "upper_mark_eV": -3.5}, "Eu 4f": {"electrons_per_atom": 6.7, "centre_eV": -0.31, "lower_mark_eV": -0.5, "upper_mark_eV": -0.1}, "Yb 5d": {"electrons_per_atom": 1.0, "centre_eV": -5.39, "lower_mark_eV": -6.8, "upper_mark_eV": -3.9}, "Yb 4f": {"electrons_per_atom": 13.4, "centre_eV": -1.2, "lower_mark_eV": -1.8, "upper_mark_eV": -0.6}, "Nb 4d": {"electrons_per_atom": 2.5, "centre_eV": -6.39, "lower_mark_eV": -6.9, "upper_mark_eV": -4.4}, "O 2p": {"electrons_per_atom": 4.9, "centre_eV": -4.9, "lower_mark_eV": -6.6, "upper_mark_eV": -3.7}}, "shares_within_0.3_eV_of_the_valence_band_top_percent": {"Eu 4f": 92, "Yb 4f": 5, "O 2p": 1, "Nb 4d": 1}, "shares_within_0.3_eV_of_the_conduction_band_bottom_percent": {"Yb 4f": 54, "Eu 4f": 41, "O 2p": 3, "Nb 4d": 1, "the rest": 1}, "shares_of_the_highest_filled_state_percent": {"Eu 4f": 93, "Yb 4f": 3, "O 2p": 2, "Eu 5d": 1, "Nb 4d": 1}, "shares_of_the_lowest_empty_state_percent": {"Yb 4f": 77, "Eu 4f": 18, "O 2p": 3, "Nb 4d": 1}, "other_spins_edge_below_the_valence_band_top_eV": 1.19, "other_spins_edge_above_the_conduction_band_bottom_eV": 0.67, "top_and_bottom_have_opposite_spins": false}, "structure": {"cell": {"a": 5.708, "b": 5.885, "c": 9.944, "beta": 124.91}, "sites": [["Eu", "4e", 0.2629, 0.0522, 0.7482], ["Yb", "2a", 0, 0, 0], ["Nb", "2d", 0.5, 0, 0.5], ["O", "4e", 0.1648, 0.0351, 0.2659], ["O", "4e", 0.2692, 0.6899, 0.0507], ["O", "4e", 0.3717, 0.2199, 0.0572]], "relaxed_in": "r²SCAN", "starting_structure": "a guess, made by putting other elements into another crystal's structure, and relaxing or resizing it with learned potentials"}, "ground_state": {"method": "r²SCAN", "program": "our DFT code", "energy_above_hull_meV_per_atom": 0, "magnetic_order": "ferrimagnetic", "kind_of_order_is_decided_in_this_method": false}, "notes_on_the_results": {"notes": ["These states are calculated without spin–orbit coupling, which would split Eu 4f and Yb 4f, and could mix or swap the make-up of the band edges.", "The remaining notes are on the crystal's structure and ground state.", "The magnetic order is undecided, since the lowest states are too close to rank with confidence."]}, "run_times": {"this_property": ["Our DFT code, r²SCAN single point with density of states (20 atoms, 180 k-points, 700-point k-mesh for the density of states, spin-polarised): 18 min on 32 vCPUs (Intel Xeon)."]}}